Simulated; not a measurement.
{"formula": "EuCO2Cl", "space_group": "C2/m", "property": "relaxed structure and formation energy", "method": {"name": "r²SCAN", "program": "dft", "known_error": "On oxides and halides in our tests, it missed measured formation enthalpies by 0.07 eV per atom and volumes by 1% on average. Its competing phases and elements may have used any of our builds. Put on one zero, their energies agreed within 0.13 meV per atom in nine of ten, but about one magnetic run in fifty ended in another state."}, "notes": ["A learned potential took the relaxation's first steps, and DFT finished it. No distortion of lower symmetry was looked for, except any that an order of spins or orbitals brings, so the crystal may be unstable against one.", "The hull is built from a list of measured and predicted phases of these elements, in the same method. Most of those were relaxed by a learned potential and then loosely by DFT, which in a few left the potential's cell as it was.", "Our list of phases has no other structure of this formula, so none was compared.", "r²SCAN can make the volume of a compound of divalent Eu 5% too small.", "r²SCAN can choose the wrong magnetic order, or give one to a crystal that really has none."], "caution": "Some of these results are doubtful; see the notes after them.", "structure": {"cell": {"a": 5.947, "b": 5.815, "c": 9.023, "beta": 95.07}, "sites": [["Eu", "4i", 0.1981, 0, 0.2716], ["C", "4g", 0, 0.3706, 0], ["O", "8j", 0.0555, 0.2688, 0.8841], ["Cl", "4i", 0.2643, 0, 0.6073]], "relaxed_in": "r²SCAN", "before_relaxation": {"source": "a calculated one, made by putting other elements into a structure from the Materials Project or the Crystallography Open Database and relaxing it with the learned potential PET-OMat", "space_group": "C2/m", "cell": {"a": 6.049, "b": 5.923, "c": 9.097, "beta": 94.87}, "sites": [["Eu", "4i", 0.1989, 0, 0.2746], ["C", "4g", 0, 0.3714, 0], ["O", "8j", 0.0544, 0.2711, 0.8841], ["Cl", "4i", 0.262, 0, 0.6068]]}}, "values": {"formation_energy_eV_per_atom": -2.214, "energy_above_hull_meV_per_atom": 48, "cohesive_energy_eV_per_atom": 5.57, "band_gap_eV": 0.14, "gap_is_direct": true, "least_direct_gap_eV": 0.14, "density_g_per_cm3": 4.95, "volume_Å3_per_atom": 15.54, "magnetic_order": "ferromagnetic", "kind_of_order_is_decided_in_this_method": false, "net_moment_μB_per_formula_unit": 7.0, "dimensions_of_bonding": 3, "is_polar": false, "nearest_neighbours_Å": {"C–O": 1.27, "Eu–O": 2.51, "Eu–Cl": 3.02}, "neighbours": {"Eu": "4 O at 2.51 Å and 5 Cl at 3.02 to 3.29 Å", "C": "2 O at 1.27 Å (124° apart) and 1 C at 1.50 Å", "O": "1 C at 1.27 Å and 2 Eu at 2.51 Å", "Cl": "5 Eu at 3.02 to 3.29 Å"}, "shortest_distances_of_other_pairs_Å": {"Eu–C": 3.25}, "lowest_mixture_of_other_formulas": [{"formula": "Eu2(CO3)3", "space_group": "C2", "share_of_atoms": 0.359, "formation_energy_eV_per_atom": -2.18, "structure_is_by_analogy": true}, {"formula": "Eu6Cl13", "space_group": "C2/c", "share_of_atoms": 0.292, "formation_energy_eV_per_atom": -2.754, "structure_is_by_analogy": true}, {"formula": "EuCO3", "space_group": "Pnma", "share_of_atoms": 0.282, "formation_energy_eV_per_atom": -2.392, "structure_is_from": "the Materials Project"}, {"formula": "C", "share_of_atoms": 0.067}], "energy_above_that_mixture_meV_per_atom": 48}, "notes_on_the_results": {"notes": ["Through its 4 O and 5 Cl, Eu shares faces with 4 Eu, edges with 4 Eu, and corners with 4 Eu. That count leaves out C.", "The formation energy is relative to distorted bcc Eu (antiferromagnetic in r²SCAN), graphite, O₂ molecules and Cl₂ molecules.", "Going by its formulas, the lowest mixture of competing phases holds more trivalent Eu than the crystal does. r²SCAN binds that ion too weakly, and so puts the crystal too low against that mixture.", "The magnetic order is undecided, since the lowest states are too close to rank with confidence.", "The band gap is direct, at a point near k = (0.01, 0.17, −0.5). Both edges of the gap belong to the majority spin. The valence bands are as high at the zone-boundary point k = (0, 0, 0.5), to within 0.01 eV. r²SCAN puts europium's filled 4f states too high, so the real gap may be much wider than r²SCAN's. Here k is in the reciprocal axes of the conventional cell."]}, "run_times": {"relaxation_and_ground_state": ["r²SCAN single point, 12 runs (spin-polarised): from 12 s (10 atoms, 64 k-points) to 23 s (20 atoms, 36 k-points, light settings) on 4 vCPUs (Intel Xeon), summing to 3.7 min.", "r²SCAN single point, 8 runs (spin-polarised): from 7 s (20 atoms, 48 k-points, light settings) to 25 s (40 atoms, 64 k-points) on 16 vCPUs, summing to 1.7 min.", "r²SCAN relaxation (10 atoms, 128 k-points, spin-polarised, 7 steps): 22 s on 16 vCPUs (Intel Xeon).", "r²SCAN single point with band energies, 2 runs (10 atoms, 256 k-points, spin-polarised): 11 s (bands at 60 k-points) and 51 s (bands at 232 k-points) on 16 vCPUs (Intel Xeon).", "Together these used 64 vCPU-minutes."]}}